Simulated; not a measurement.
{"formula": "La7RuCl12", "space_group": "R-3", "property": "altermagnetism and spin splitting", "method": {"name": "r²SCAN+rVV10", "program": "dft", "known_error": "Its classing of a given order agreed with a second analysis for all 137 antiferromagnets in our tests, so it is as sure as the calculated order and structure."}, "notes": ["These values belong to the calculated collinear order, which may well not be the real one, and another order would have others.", "The remaining notes are on the crystal's structure and ground state.", "r²SCAN+rVV10 can choose the wrong magnetic order, or give one to a crystal that really has none."], "caution": "The crystal's structure or ground state is in some doubt; see the notes after the results.", "structure": {"cell": {"a": 14.895, "c": 9.845}, "sites": [["La", "3a", 0, 0, 0], ["La", "18f", 0.0337, 0.165, 0.3304], ["Ru", "3b", 0, 0, 0.5], ["Cl", "18f", 0.0294, 0.5773, 0.16], ["Cl", "18f", 0.0399, 0.184, 0.8506]], "relaxed_in": "r²SCAN+rVV10", "starting_structure": "a calculated one from the Alexandria database"}, "values": {"is_altermagnet": false, "largest_spin_moment_within_a_sphere_μB": 0.24}, "ground_state": {"method": "r²SCAN+rVV10", "program": "dft", "energy_above_hull_meV_per_atom": 88, "magnetic_order": "antiferromagnetic", "kind_of_order_is_decided_in_this_method": false}, "notes_on_the_results": {"notes": ["In the calculated order, spins are opposed in all of the Ru–Ru pairs at 9.20 Å and in all at 9.84 Å. The real crystal's pattern can be another.", "It isn't an altermagnet, since a translation takes one spin's atoms to the other's, which makes the two spins' bands the same at every k-point. None of the orders that were searched is one.", "The remaining notes are on the crystal's structure and ground state.", "The crystal's relaxation moved far from the starting structure.", "Against the structure on which the magnetic orders were first compared, the lowest one's relaxation shifts atoms by up to 0.06 Å.", "In r²SCAN+rVV10, a gap as narrow as this crystal's is often half the real one, or less."]}}